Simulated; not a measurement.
{"material": "amorphous Si₇₇Al₁₆Ti₇ oxide", "family": "silicate glasses and oxynitrides", "design": {"base": "Si", "second": "Ti", "second_percent": 7, "third": "Al", "third_percent": 16, "fourth": null, "fourth_percent": 0, "nitrogen": 0}, "nominal_atomic_percent": {"Al": 5.48, "O": 65.75, "Si": 26.37, "Ti": 2.4}, "method": "One cell of this glass, which learned potentials quenched from the melt and DFT then relaxed. One cell's values scatter about the glass's. Springs kept the hot anions from pairing. So fast a quench leaves more disorder than a real glass has, and the composition may really crystallise or unmix. VASP then calculated the cells in r²SCAN+rVV10 at one k-point, without spin. A cell counts as relaxed if no force is over 0.15 eV/Å. A learned potential proposes how the ions follow a strain or a field, and directions in which it slides are pinned. That can leave one cell's modulus a fifth too high. The moduli are Voigt's averages, an upper bound. Neighbours are counted within 1.32 times the cation's usual distance to its three nearest anions, and their means are over the cations. The mean bond length averages each kind of bond's median. The formation energy is from the elements' crystals and molecules, whose runs had their own cutoff and k-meshes, with no correction. The electrons' responses are plain r²SCAN's. The spectrum is of independent electrons on a finer mesh, with the empty bands raised by HSE06's shift. Tauc's line is fitted where α is 30,000 to 200,000 per cm, and no gap is given where it ends well below the cells' lowest transitions. The index is at 633 nm, from ε∞ in a finite field, with that spectrum's dispersion.", "check_against_measurements": {"summary": "Against measurements on dense films and bulk glasses of oxides and oxynitrides, this method's mean error, and its root-mean-square error in a change, were: density 1% low and 5% (45 cases); Young's modulus 18% low and 21% (29 cases); index 1% high and 3% (34 cases); dielectric constant κ 3% low and 37% (76 cases); Tauc gap 13% low and 23% (31 cases, and 1 with no value). Over amorphous materials of all sorts, they were 1% high and 2% for 50 bond lengths, and 1% high and 13% for 53 coordination numbers. No formation energy or thermal conductivity was compared.", "properties": {"density": {"bar": "met", "least_change_taken_as_resolved": "12%"}, "Young's modulus": {"bar": "missed, with an error in a change of 21% (23% among films), against a bar of 11% and 64% for predicting no change", "least_change_taken_as_resolved": "26%"}, "refractive index": {"bar": "missed, with an error in a change of 4.1% among films, against a bar of 3.5% and 19% for predicting no change", "least_change_taken_as_resolved": "7%"}, "dielectric constant κ": {"bar": "missed, with an error in a change of 37% (45% among films), against a bar of 15% and 90% for predicting no change", "least_change_taken_as_resolved": "57%"}, "Tauc gap": {"bar": "missed, with an error in a change of 23%, against a bar of 9% and 39% for predicting no change", "least_change_taken_as_resolved": "26%"}, "mean bond length": {"bar": "missed, with an error in a change of 2.7% among films, against a bar of 2% and 22% for predicting no change", "least_change_taken_as_resolved": "4%"}, "mean coordination number": {"bar": "missed, with an error in a change of 13% (15% among films), against a bar of 10% and 69% for predicting no change", "least_change_taken_as_resolved": "17%"}}}, "atoms_in_the_cell": {"Al": 4, "O": 64, "Si": 26, "Ti": 3}, "density_g_per_cm3": 2.318, "youngs_modulus_gpa": 66.596, "mean_coordination": 4.061, "mean_bond_length_angstrom": 1.657, "formation_energy_ev_per_atom": -2.991, "static_dielectric_constant": 4.38, "refractive_index": 1.523, "bulk_modulus_gpa": 40.146, "shear_modulus_gpa": 27.215, "electronic_dielectric_constant": 2.284, "hse06_gap_between_levels_at_gamma_ev": 4.448, "failures": [], "structure_from_the_learned_potential": {"cubic_cell_side_angstrom": 11.311, "positions_angstrom": {"Al": [[7.56, 5.346, 4.043], [10.373, 3.902, 4.867], [5.713, 7.684, 7.727], [0.883, 7.491, 9.222]], "O": [[5.932, 4.131, 8.803], [1.558, 0.336, 3.689], [2.902, 0.954, 11.211], [6.541, 11.28, 6.412], [1.198, 6.705, 5.069], [2.279, 7.852, 10.114], [10.755, 3.66, 8.833], [10.756, 8.52, 10.001], [5.653, 1.651, 10.846], [7.039, 3.029, 1.267], [10.135, 7.656, 5.727], [3.168, 2.521, 3.58], [10.378, 2.454, 3.94], [9.183, 5.052, 4.34], [2.674, 1.334, 5.898], [0.131, 6.183, 10.161], [4.75, 7.956, 11.07], [8.328, 1.087, 4.884], [6.119, 5.083, 11.299], [4.327, 9.996, 1.387], [9.715, 3.421, 6.454], [6.867, 5.336, 2.481], [8.864, 6.608, 10.642], [6.071, 0.779, 2.066], [10.687, 0.458, 5.827], [5.742, 8.75, 5.798], [7.977, 0.645, 0.299], [2.198, 3.117, 1.236], [6.854, 9.02, 7.903], [10.263, 0.039, 3.278], [1.829, 2.829, 7.963], [9.557, 8.542, 3.355], [6.098, 4.712, 5.049], [11.252, 1.069, 8.374], [0.836, 7.775, 7.529], [8.612, 10.033, 9.9], [3.345, 5.264, 5.359], [4.245, 8.137, 8.435], [4.087, 0.089, 4.034], [6.213, 9.278, 3.302], [10.25, 10.051, 7.835], [6.917, 2.547, 6.661], [3.799, 1.171, 8.355], [8.251, 9.453, 5.574], [8.683, 5.163, 8.286], [2.397, 5.04, 3.04], [6.746, 9.599, 0.4], [0.807, 4.182, 4.951], [4.789, 10.392, 10.128], [8.981, 7.777, 8.356], [0.661, 0.901, 1.312], [0.393, 9.686, 2.141], [6.66, 6.592, 9.13], [7.574, 7.254, 4.502], [5.385, 6.169, 6.803], [4.997, 6.944, 4.159], [4.239, 3.224, 6.837], [10.973, 5.596, 7.037], [8.729, 0.832, 7.523], [4.144, 5.886, 9.727], [10.573, 7.493, 1.176], [0.874, 2.358, 10.446], [4.606, 4.014, 1.915], [9.27, 9.771, 1.081]], "Si": [[3.098, 3.693, 2.443], [9.591, 9.158, 8.981], [10.022, 4.437, 7.632], [10.26, 0.309, 7.372], [6.915, 9.726, 6.487], [0.532, 2.486, 8.89], [7.663, 1.162, 6.352], [6.133, 4.377, 1.454], [9.918, 1.058, 4.493], [3.786, 7.5, 9.823], [0.428, 11.26, 2.597], [2.839, 1.109, 4.304], [5.654, 5.352, 9.811], [1.881, 5.283, 4.587], [10.397, 7.081, 10.95], [1.644, 1.835, 0.43], [8.147, 10.355, 0.105], [6.101, 8.094, 4.339], [10.295, 8.896, 1.966], [8.988, 8.222, 4.801], [6.706, 1.543, 0.771], [3.096, 2.121, 7.246], [0.172, 6.953, 6.322], [4.841, 5.791, 5.294], [5.161, 9.463, 0.087], [8.334, 6.501, 9.108]], "Ti": [[5.176, 10.733, 2.778], [4.263, 0.782, 10.065], [5.851, 3.913, 6.996]]}}, "structure_relaxed_by_dft": {"cubic_cell_side_angstrom": 11.285, "positions_angstrom": {"Al": [[7.552, 5.341, 4.05], [10.359, 3.885, 4.841], [5.68, 7.695, 7.692], [0.891, 7.469, 9.223]], "O": [[5.904, 4.114, 8.797], [1.559, 0.346, 3.665], [2.936, 0.954, 11.219], [6.493, 11.264, 6.365], [1.182, 6.682, 5.048], [2.268, 7.858, 10.131], [10.691, 3.649, 8.818], [10.716, 8.459, 9.976], [5.659, 1.708, 10.804], [7.059, 3.05, 1.277], [10.117, 7.653, 5.726], [3.187, 2.521, 3.582], [10.351, 2.449, 3.898], [9.179, 5.054, 4.341], [2.654, 1.345, 5.889], [0.157, 6.141, 10.147], [4.763, 7.941, 11.046], [8.292, 1.087, 4.847], [6.115, 5.09, 11.276], [4.327, 9.958, 1.42], [9.695, 3.377, 6.417], [6.851, 5.355, 2.492], [8.841, 6.536, 10.593], [6.053, 0.793, 2.034], [10.647, 0.448, 5.788], [5.729, 8.703, 5.825], [7.974, 0.663, 0.279], [2.179, 3.099, 1.245], [6.828, 9.029, 7.92], [10.233, 0.026, 3.248], [1.8, 2.873, 7.918], [9.514, 8.515, 3.346], [6.09, 4.703, 5.039], [11.223, 1.075, 8.328], [0.851, 7.724, 7.527], [8.591, 10.001, 9.869], [3.331, 5.256, 5.358], [4.213, 8.118, 8.418], [4.093, 0.085, 4.045], [6.235, 9.272, 3.334], [10.246, 10.014, 7.817], [6.916, 2.554, 6.651], [3.774, 1.209, 8.347], [8.228, 9.44, 5.579], [8.616, 5.137, 8.21], [2.398, 5.03, 3.03], [6.75, 9.586, 0.434], [0.814, 4.153, 4.942], [4.81, 10.392, 10.126], [8.947, 7.746, 8.321], [0.654, 0.867, 1.28], [0.407, 9.63, 2.152], [6.625, 6.581, 9.101], [7.556, 7.228, 4.529], [5.378, 6.157, 6.792], [4.973, 6.939, 4.154], [4.228, 3.246, 6.813], [10.923, 5.568, 7.007], [8.692, 0.792, 7.489], [4.112, 5.871, 9.718], [10.517, 7.447, 1.176], [0.896, 2.339, 10.4], [4.606, 4.005, 1.903], [9.28, 9.762, 1.068]], "Si": [[3.101, 3.68, 2.434], [9.566, 9.122, 8.952], [9.972, 4.406, 7.595], [10.235, 0.294, 7.339], [6.892, 9.718, 6.493], [0.52, 2.493, 8.855], [7.633, 1.157, 6.32], [6.133, 4.386, 1.456], [9.884, 1.053, 4.454], [3.771, 7.491, 9.817], [0.432, 11.215, 2.58], [2.84, 1.108, 4.299], [5.628, 5.348, 9.793], [1.876, 5.265, 4.573], [10.367, 7.014, 10.926], [1.646, 1.816, 0.424], [8.146, 10.343, 0.102], [6.09, 8.075, 4.35], [10.27, 8.86, 1.963], [8.966, 8.208, 4.803], [6.709, 1.571, 0.756], [3.076, 2.149, 7.227], [0.169, 6.928, 6.313], [4.829, 5.776, 5.284], [5.166, 9.449, 0.109], [8.292, 6.467, 9.061]], "Ti": [[5.191, 10.718, 2.79], [4.277, 0.808, 10.044], [5.847, 3.911, 6.998]]}}, "run_times": ["melt and quench on the learned potential PET-MAD-S 1.6 (with VASP's single points, to correct its pressure), 6 runs (97 to 102 atoms): 7,394 to 8,095 s each on 4 vCPUs (AMD EPYC).", "r²SCAN+rVV10 relaxation in VASP, 6 runs (97 to 102 atoms): 190 to 1,522 s each on 16 vCPUs (AMD EPYC).", "r²SCAN response to a field in VASP, 4 runs (97 to 102 atoms): 863 to 1,554 s each on 16 vCPUs (AMD EPYC).", "r²SCAN response to a field in VASP (again, by damped steps, as the Born charges had missed their sum rule), 4 runs (97 to 102 atoms): 964 to 1,747 s each on 16 vCPUs (AMD EPYC, Intel Xeon).", "r²SCAN+rVV10 force constants in VASP, 4 runs (97 to 102 atoms): 577 to 1,564 s each on 16 vCPUs (AMD EPYC, Intel Xeon).", "r²SCAN+rVV10 elastic constants in VASP, 6 runs (97 to 102 atoms): 450 to 1,204 s each on 16 vCPUs (AMD EPYC, Intel Xeon).", "HSE06 levels in VASP, 4 runs (97 to 102 atoms): 97 to 168 s each on 16 vCPUs (AMD EPYC, Intel Xeon).", "r²SCAN optical spectrum in VASP, 4 runs (97 to 102 atoms): 394 to 768 s each on 16 vCPUs (AMD EPYC, Intel Xeon)."]}